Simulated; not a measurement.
{"formula": "Ba2CaAuO6", "space_group": "Fm-3m", "property": "magnetic ordering temperature, exchange couplings and magnons", "method": {"name": "r²SCAN linear response, with a classical Monte Carlo", "program": "The DFT code and UppASD 6.0.2", "known_error": "Our tests had too few crystals with such spins to give its error, but a weak ferromagnet's temperature can be over ten times too high."}, "notes": ["These values belong to the calculated collinear order, which may well not be the real one, and another order would have others.", "The spins are turned slightly, with all the electrons free to relax, and the energy is mapped on E = −Σ J e·e over pairs of unit vectors, so a positive J favours parallel spins.", "The response is on a k-mesh of 729 points, with 112 empty bands and a smearing of 0.1 eV.", "The Curie–Weiss temperature is much rougher than an ordering temperature, and can have the wrong sign where couplings compete.", "The values leave out spin–orbit coupling.", "The remaining notes are on the crystal's structure and ground state.", "Without a U, r²SCAN can turn an insulating oxide or halide with moments into a metal.", "r²SCAN can give a metal moments that are too large, or that the real one lacks, and can choose the wrong order."], "caution": "Some of these results are doubtful; see the notes after them.", "structure": {"cell": {"a": 8.414}, "sites": [["Ba", "8c", 0.25, 0.25, 0.25], ["Ca", "4a", 0, 0, 0], ["Au", "4b", 0.5, 0.5, 0.5], ["O", "24e", 0.2656, 0, 0]], "relaxed_in": "r²SCAN", "starting_structure": "a calculated one from the Alexandria database"}, "values": {"curie_temperature_K": null}, "ground_state": {"method": "r²SCAN", "program": "dft", "energy_above_hull_meV_per_atom": 75, "magnetic_order": "ferromagnetic"}, "notes_on_the_results": {"notes": ["None of the figures below is given as a value, since its spins lie on molecules or small clusters, whose atoms turn together, and the model takes each atom for a spin of its own.", "An oxide or a halide without a gap is often a false metal, whose couplings can be far from the real crystal's.", "In this calculation it is a metal. Its spins are Au 0.21 and O 0.13 μB, with what they induce around them.", "The chief couplings in meV, each with the first atom's number of such neighbours: Au–O +5.07 (6 at 1.97 Å), +0.32 (24 at 4.76 Å); O–O −0.53 (4 at 2.79 Å), +1.64 (4 at 3.16 Å), +4.41 (1 at 3.94 Å), +0.39 (8 at 6.57 Å). They are chosen by strength, number and nearness, and the strongest left out is O–O +0.67 (1 at 4.47 Å).", "All of one atom's couplings add up to: Au +46.0, O +22.1 meV. The model fades them out between 7 and 14 Å, and each sum is of the faded ones, though the chief couplings are given whole.", "In the model this order is stable against every small turn, so no spiral, canting or other order lies lower.", "In a classical Monte Carlo (UppASD) it orders at 85 K, against 107 K in mean field. Moments this small change their size as they turn, which the model leaves out, so the temperatures may be wrong by a factor of two or more. The Curie–Weiss temperature is +106 K.", "Magnons, by UppASD's linear spin-wave theory without anisotropy: their band is 546 meV wide, and the stiffness D of ħω = Dq² is 994 meV Å². That is an exchange stiffness A of 2.7 pJ/m. The higher magnons would be broadened by the electrons' spin flips. The model holds these small moments at a fixed size, so its magnons may be far off."]}, "run_times": {"this_property": ["r²SCAN single point (10 atoms, 5×5×5 k-mesh, spin-polarised, light settings): 7 s on 4 vCPUs (Intel Xeon).", "r²SCAN single point with exchange couplings (10 atoms, 9×9×9 k-mesh, spin-polarised): 17 min on 16 vCPUs (Intel Xeon).", "UppASD, classical Heisenberg Monte Carlo temperature scan with the model's ground state and spin waves (7 spins and 1,875 couplings per cell, supercells of some thousands of spins): 47 s on 16 vCPUs (Intel Xeon).", "Together these used 4.9 vCPU-hours."]}}